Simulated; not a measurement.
{"formula": "HfRhIrZn", "space_group": "F-43m", "property": "phonon-limited electrical resistivity", "method": {"name": "Harmonic phonons and their coupling to the electrons by linear response in PBEsol, with spin–orbit coupling, and then the Boltzmann equation, whose result our own script scales to the converged plasma energy", "program": "dft", "known_error": "In our tests on 16 heavy metals it gave 0.6 to 1.3 times the measured resistivities, and typically 0.85 times."}, "notes": ["Rh and Ir are ordered here on sites with like surroundings, over which a real sample may mix them at random. The resistivity is the ordered model's. Scattering by disorder is left out, and can far outweigh the phonons', so the disordered alloy's may be many times higher.", "The mesh of phonons stands for a supercell 13 Å wide. The electrons' smearing of 0.4 eV, with which the phonons were calculated, can hide a weak charge-density wave. For the sums over the Fermi surface, the phonons and their coupling were interpolated onto a much denser mesh.", "The wire is a square one along an edge of the cubic cell, whose walls scatter every electron diffusely. Wires in other directions may differ: in our two tests on cubic metals, they gave up to 7% more in NiAl, and about twice as much in ReO₃.", "In our tests on 19 superconductors, which were without spin–orbit coupling, λ in PBEsol missed the value inferred from experiment by a factor of 1.4 on average.", "It's in PBEsol since we don't run r²SCAN's linear response with spin–orbit coupling."], "caution": "Some of these results are doubtful; see the notes after them.", "values": {"resistivity_300K_microohm_cm": 12, "resistivity_rise_300K_percent_per_K": 0.35, "resistivity_77K_microohm_cm": 2.1, "resistivity_of_8nm_wire_along_best_of_three_axes_300K_microohm_cm": 82, "current_weighted_mean_free_path_300K_nm": 45, "drude_lifetime_300K_fs": 63, "electronic_thermal_conductivity_by_wiedemann_franz_300K_W_per_m_K": 62, "plasma_energy_eV": 2.6, "root_mean_square_fermi_speed_1e6_m_per_s": 0.62, "states_of_both_spins_at_fermi_level_per_eV_per_atom": 0.1, "electron_phonon_coupling_lambda": 0.07, "transport_electron_phonon_coupling": 0.07, "phonon_energy_below_which_half_of_the_transport_coupling_lies_meV": 14, "phonon_energy_below_which_half_of_the_resistivity_at_77K_lies_meV": 11}, "structure": {"cell": {"a": 6.251}, "sites": [["Hf", "4a", 0, 0, 0], ["Rh", "4c", 0.25, 0.25, 0.25], ["Ir", "4d", 0.75, 0.75, 0.75], ["Zn", "4b", 0.5, 0.5, 0.5]], "relaxed_in": "r²SCAN", "starting_structure": "a calculated one from the Alexandria database"}, "ground_state": {"method": "r²SCAN", "program": "dft", "energy_above_hull_meV_per_atom": 0, "magnetic_order": "none"}, "notes_on_the_results": {"notes": ["The values aren't for the structure given, but for the one to which it relaxes again in PBEsol without spin–orbit coupling, where its volume is 1.4% smaller.", "The density of states is averaged over much less than 0.1 eV, and a mean over that range differs from it.", "In μΩ cm, the resistivity is 1207 times the transport coupling, λ_tr, over the square of the plasma energy in eV, times 0.97 for how fully 300 K excites the phonons, and times 0.99 for the rest: the current favours the states that scatter least, and the bands change within kT of the Fermi level. The rise with temperature and the value at 77 K are by Ziman's formula, which at 77 K lay 10 to 80% above the full Boltzmann equation in our tests.", "The mean free path isn't scaled to the converged plasma energy, and its convergence with the mesh for the Fermi surface wasn't checked. With an eighth of the points on the mesh for the Fermi surface, the resistivity comes out 2% higher, and the wire's differs by under 1%. The full mesh's density of states is within 3% of the converged one. The phonons' own mesh wasn't refined. The phonons were calculated directly at none of the wavevectors that would double the primitive cell, so an instability there could be missed."]}, "run_times": {"this_property": ["PBEsol single point (4 atoms, 5×5×5 k-mesh): 4 s on 4 vCPUs (Intel Xeon).", "PBEsol relaxation, 2 runs (4 atoms, 4 steps): 9 s (9×9×9 k-mesh) and 15 s (15×15×15 k-mesh) on 4 vCPUs (Intel Xeon).", "PBEsol+SOC DFPT electron–phonon coupling with its ground state, Boltzmann resistivity and Eliashberg equations (4 atoms, 9×9×9 k-mesh, 3×3×3 q-mesh, 22×22×22 fine k- and q-mesh): 19 min on 60 vCPUs (AMD EPYC).", "Together these used 19 vCPU-hours."]}}